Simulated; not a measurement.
{"formula": "Hf6IrSb2", "space_group": "P-62m", "property": "plasma frequency and Fermi velocity", "method": {"name": "r²SCAN", "program": "The DFT code and BoltzTraP2 26.3.1", "known_error": "In our tests on 28 metals, its plasma frequencies missed the measured ones by 13% in the median and were mostly too high, most of all in the magnets Fe and FeSn, at 1.7 and 2.6 times the measured."}, "notes": ["BoltzTraP2 interpolated the bands from 247 irreducible k-points. The sums over the Fermi surface are at 300 K, without spin–orbit coupling. The plasma frequency is Drude's, unscreened. All electrons are taken to have one mean free path λ, which isn't calculated. Correlations that make electrons heavier are left out."], "values": {"plasma_frequency_eV": 3.54, "rms_fermi_velocity_1e5_m_per_s": 4.52, "resistivity_times_mean_free_path_1e-16_ohm_m2": 18.0, "lowest_plasma_frequency_eV": 1.87, "highest_plasma_frequency_eV": 5.53, "resistivity_times_mean_free_path_along_best_axis_1e-16_ohm_m2": 7.55, "resistivity_times_mean_free_path_along_worst_axis_1e-16_ohm_m2": 59.1}, "structure": {"cell": {"a": 7.78, "c": 3.617}, "sites": [["Hf", "3f", 0.4007, 0, 0], ["Hf", "3g", 0.7505, 0, 0.5], ["Ir", "1a", 0, 0, 0], ["Sb", "2d", "1/3", "2/3", 0.5]], "relaxed_in": "r²SCAN", "starting_structure": "a calculated one, made by putting other elements into a structure from the Materials Project or the Crystallography Open Database and relaxing it with the learned potential PET-OMat"}, "ground_state": {"method": "r²SCAN", "program": "dft", "energy_above_hull_meV_per_atom": 0, "magnetic_order": "none"}, "notes_on_the_results": {"notes": ["The plasma frequency is 1.87 eV in the ab plane and 5.53 along c, with a root mean square of 3.54. On their own k-mesh, these sums have 0.49 states per eV and atom at the Fermi level.", "The resistivity times λ is 59.1 × 10⁻¹⁶ Ω m² in the ab plane and 7.55 along c, with a harmonic mean of 18.0."]}, "run_times": {"this_property": ["r²SCAN single point with band energies (9 atoms, 275 k-points, bands at 49 k-points): 41 s on 4 vCPUs (AMD EPYC).", "r²SCAN single point with band energies, 4 runs (9 atoms, 275 k-points): from 15 s (bands at 120 k-points) to 36 s (bands at 320 k-points) on 16 vCPUs (AMD EPYC), summing to 1.8 min.", "BoltzTraP2, band interpolation and Boltzmann transport, 3 runs (9 atoms, 8 bands): from 3 s (120 irreducible k-points) to 4 s (247 irreducible k-points) on 4 vCPUs (AMD EPYC), summing to 11 s.", "Together these used 33 vCPU-minutes."]}}